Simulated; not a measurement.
{"formula": "Y2ScInS6", "space_group": "R3", "property": "point defect", "of": {"defect": "N on S's site", "site": ["S", "9b", 0.0427, 0.684, 0.2684]}, "method": {"name": "DD-RSH-CAM supercell at one k-point, with the atoms held where r²SCAN left them after a search in PBEsol, and corrected for its size", "program": "VASP 6.6.1, with our DFT code for the band gap and the permittivities, and pydefect 0.10.1 for the correction", "known_error": "Four deep acceptors' levels were 0.4 to 1.2 eV deeper than measured."}, "notes": ["The remaining notes are on the crystal's structure and ground state.", "The gap in r²SCAN is typically 20 to 30% too narrow, by our tests."], "caution": "Some of these results are doubtful; see the notes after them.", "structure": {"cell": {"a": 6.731, "c": 17.961}, "sites": [["Y", "3a", 0, 0, 0], ["Y", "3a", 0, 0, 0.4954], ["Sc", "3a", 0, 0, 0.6978], ["In", "3a", 0, 0, 0.2024], ["S", "9b", 0.0415, 0.348, 0.7683], ["S", "9b", 0.0427, 0.684, 0.2684]], "relaxed_in": "r²SCAN", "starting_structure": "a calculated one from the Alexandria database"}, "values": {"host_band_gap_eV": 3.08, "stable_charges": null, "transition_levels": [{"charges": "+3/+1", "above_valence_band_eV": null, "below_conduction_band_eV": null}, {"charges": "+1/-1", "above_valence_band_eV": 1.43, "below_conduction_band_eV": 1.65}]}, "ground_state": {"method": "r²SCAN", "program": "our DFT code", "energy_above_hull_meV_per_atom": 52, "magnetic_order": "none"}, "notes_on_the_results": {"notes": ["Charges from +3 to −1 were calculated, in a supercell of 50 atoms whose images lie 9.8 Å apart. There, at one mean-value k-point, away from Γ, VASP relaxed 18 defect structures with PBEsol, and then, with r²SCAN, the best at each charge that the defect held. A relaxation stops, often at its first step in the second functional, once it is predicted to gain under 4 meV more in the first or 8 meV in the second, and that gain is counted. One that runs out of steps may have up to 50 meV left. The size correction (after Kumagai and Oba) uses a static permittivity of 18 to 20 by axis. Of two sites it is on the one that is lowest at a charge of −1, by 0.03 eV in PBEsol. Its other charges were started only there, and on another site its levels may differ.", "VASP then ran DD-RSH-CAM on five of the defect's structures and on the perfect cell, with the atoms held. Those are the states that were stable in r²SCAN or might become so, and the hybrid hasn't tested any other charge. The valence-band top is the perfect cell's highest level, moved by r²SCAN's step from its k-point to the true top, and the gap of 3.1 eV is DD-RSH-CAM's by our DFT code. DD-RSH-CAM's share of exact exchange falls from 100% at short range to 15% at long range, which is the inverse of the crystal's electronic permittivity, and is half way between at 0.4 Å.", "As the Fermi level rises through the gap, the defect's charge seems to go from +3 to +1, then −1. (+3/+1) isn't settled: at a charge of +2, its electron might trap itself in so polar a crystal, and no distortion that would trap it was calculated. Whatever that state's energy, the charges +3 and +1 cross 0.92 eV above the valence-band top and 2.17 eV below the conduction-band bottom. The charge of +1 may not be stable at all, since the state at a charge of +2 may lie lower. (+1/−1) lies 1.43 eV above the valence-band top and 1.65 eV below the conduction-band bottom. It takes more than one electron at once (negative U), and there the charge 0 lies 0.85 eV higher.", "Counting from the valence-band top, the study from r²SCAN's energies, in HSE06's gap of 2.6 eV, has (+3/+1) unsettled at 0.58 eV; (+1/−1) at 1.02 eV. That puts (+1/−1) 1.63 eV below HSE06's conduction-band bottom.", "At a charge of −1, it has 1 Sc at 2.14 Å, 1 In at 2.21 Å and 2 Y at 2.30 to 2.36 Å, where S had 1 In at 2.57 Å, 1 Sc at 2.65 Å and 2 Y at 2.71 to 2.78 Å, and lies 0.3 Å off the site. At a charge of +1, it has 1 S at 1.77 Å, 1 Sc at 2.14 Å and 2 Y at 2.33 to 2.41 Å, where S had 1 In at 2.57 Å, 1 Sc at 2.65 Å and 2 Y at 2.71 to 2.78 Å (of which 1 In is now 4.44 Å away), and lies 1.4 Å off the site. At a charge of +3, it has 2 S at 1.77 to 1.81 Å, 1 Sc at 2.17 Å and 1 Y at 2.45 Å, where S had 1 In at 2.57 Å, 1 Sc at 2.65 Å and 2 Y at 2.71 to 2.78 Å (of which 1 Y is now 3.54 Å away and 1 In is now 5.13 Å away), and lies 2.1 Å off the site.", "At a charge of +3, DD-RSH-CAM leaves a force of 0.8 eV/Å, net of any in the perfect cell, on an atom, so that state might gain up to some tenths of an eV by relaxing.", "At a charge of +3 it has moved so far that it is really an interstitial beside a vacancy. Only the nearest neighbours are listed, so longer bonds may be left out."]}, "run_times": {"this_property": ["Our DFT code, r²SCAN DFPT permittivity and Born charges with their ground state (10 atoms, 4×4×4 k-mesh, further k-points of its own for the field's response): 7 s on 16 vCPUs (AMD EPYC).", "Our DFT code, RPA@r²SCAN dielectric matrix at one q-point with its ground state (10 atoms, 4 k-points, 980 empty bands, 150 eV screening cutoff): 20 s on 16 vCPUs (Intel Xeon).", "Our DFT code, DD-RSH-CAM single point (10 atoms, 50 k-points): 65 s on 16 vCPUs (Intel Xeon).", "Our DFT code, DD-RSH-CAM's screened stand-in single point with band energies (10 atoms, 50 k-points, bands at 2 k-points): 53 s on 16 vCPUs (AMD EPYC).", "Our DFT code, r²SCAN single point (10 atoms, 50 k-points): 8 s on 4 vCPUs (Intel Xeon).", "Our DFT code, HSE06 single point with band energies (10 atoms, 50 k-points, bands at 2 k-points): 43 s on 16 vCPUs (AMD EPYC).", "Our DFT code, r²SCAN single point with band energies (10 atoms, 98 k-points, bands at 4 k-points): 13 s on 4 vCPUs (Intel Xeon).", "Our DFT code, r²SCAN DFPT Γ-point phonons, permittivity and Born charges with their ground state (10 atoms, 4×4×4 k-mesh, further k-points of its own for the field's response): 39 s on 16 vCPUs (Intel Xeon).", "pydefect, finite-size charge corrections, 31 runs: 2 to 5 s each on 4 vCPUs, summing to 82 s.", "Its runs, timed or not, include those on the perfect crystal, and the semilocal search for the defect's structures."]}}